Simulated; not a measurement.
{"formula": "ScInS3", "space_group": "P2_1/m", "property": "relaxed structure and formation energy", "method": {"name": "r²SCAN+rVV10", "program": "dft", "known_error": "On layered crystals in our tests, it missed measured formation enthalpies by 0.08 eV per atom and volumes by 1.9% on average. Its competing phases and elements may have used any of our builds. Put on one zero, their energies agreed within 0.13 meV per atom in nine of ten, but about one magnetic run in fifty ended in another state."}, "notes": ["A learned potential took the relaxation's first steps, and DFT finished it. No distortion of lower symmetry was looked for, except any that an order of spins or orbitals brings, so the crystal may be unstable against one.", "The hull is built from a list of measured and predicted phases of these elements, in the same method. Most of those were relaxed by a learned potential and then loosely by DFT, which in a few left the potential's cell as it was.", "In our tests the cohesive energies of 22 transition metals missed by 0.4 eV per atom on average, and a compound carries its elements' errors in proportion.", "A label such as S1 counts that element's sites, in the structure's order.", "The formation energy is relative to hcp Sc (ferromagnetic in r²SCAN+rVV10, unlike the real metal; the moments lower that metal by about 40 meV per Sc atom), fcc In and orthorhombic S₈.", "The gap in r²SCAN+rVV10 is typically 20 to 30% too narrow, by our tests."], "values": {"formation_energy_eV_per_atom": -1.417, "energy_above_hull_meV_per_atom": 77, "cohesive_energy_eV_per_atom": 4.63, "band_gap_eV": 2.04, "gap_is_direct": false, "least_direct_gap_eV": 2.12, "density_g_per_cm3": 3.47, "volume_Å3_per_atom": 24.52, "magnetic_order": "none", "dimensions_of_bonding": 2, "is_polar": false, "nearest_neighbours_Å": {"In–S": 2.39, "Sc–S": 2.54}, "neighbours": {"Sc": "6 S at 2.54 to 2.66 Å [ScS₆ octahedron, angles 84 to 99°]", "In": "5 S (4 at 2.39 to 2.60 and 1 at 3.23 Å)", "S1": "1 In at 2.39 Å and 2 Sc at 2.55 Å", "S2": "3 In (2 at 2.46 and 1 at 3.23 Å) and 1 Sc at 2.66 Å", "S3": "3 Sc (1 at 2.54 and 2 at 2.64 Å) and 1 In at 2.60 Å"}, "shortest_distances_of_other_pairs_Å": {"Sc–In": 3.7, "Sc–Sc": 3.74, "In–In": 3.85}, "lowest_mixture_of_other_formulas": [{"formula": "In2S3", "space_group": "I4_1/amd", "share_of_atoms": 0.5, "formation_energy_eV_per_atom": -0.772, "structure_is_from": "the Materials Project"}, {"formula": "Sc2S3", "space_group": "Fddd", "share_of_atoms": 0.5, "formation_energy_eV_per_atom": -2.215, "structure_is_from": "the Materials Project"}], "energy_above_that_mixture_meV_per_atom": 77}, "structure": {"cell": {"a": 6.499, "b": 3.853, "c": 9.941, "beta": 99.94}, "sites": [["Sc", "2e", 0.0118, 0.25, 0.1623], ["In", "2e", 0.5109, 0.25, 0.702], ["S", "2e", 0.1509, 0.25, 0.7251], ["S", "2e", 0.3126, 0.25, 0.3809], ["S", "2e", 0.7738, 0.25, 0.9316]], "relaxed_in": "r²SCAN+rVV10", "before_relaxation": {"source": "a calculated one from the Alexandria database", "space_group": "P2_1/m", "cell": {"a": 6.582, "b": 3.891, "c": 10.241, "beta": 100.15}, "sites": [["Sc", "2e", 0.0064, 0.25, 0.1601], ["In", "2e", 0.5175, 0.25, 0.7067], ["S", "2e", 0.1606, 0.25, 0.7343], ["S", "2e", 0.3091, 0.25, 0.3757], ["S", "2e", 0.7839, 0.25, 0.9291]]}}, "notes_on_the_results": {"notes": ["Through its 6 S, Sc shares edges with 4 Sc and 2 In, and corners with 4 In. Through its 5 S, In shares edges with 2 Sc and 2 In, and corners with 4 Sc and 2 In (In–S–In 103°).", "The strongest bonds, judged by their lengths, form layers, and the shortest contact between those is In–S at 3.23 Å.", "Another structure of this formula, one from Alexandria in space group Cmc2_1, lies 24 meV per atom below the crystal. That structure has a formation energy of −1.441 eV per atom and 23.3 Å³ per atom, and is listed with 10 atoms in its primitive cell. On its own mesh of k-points, that structure's gap is 2.0 eV in r²SCAN+rVV10.", "No moments survive from a start with parallel spins.", "The band gap is indirect, from Γ to a point near k = (0.5, 0.43, 0). The least direct gap lies at Γ. Here k is in the reciprocal axes of the conventional cell."]}, "run_times": {"relaxation_and_ground_state": ["The learned potential PET-MAD, first guess at the structure, which DFT may not use (10 atoms): 15 s on 4 vCPUs (Intel Xeon).", "r²SCAN+rVV10 single point (10 atoms, 36 k-points, spin-polarised): 11 s on 4 vCPUs (AMD EPYC).", "r²SCAN+rVV10 relaxation, 2 runs (10 atoms): 9 s (168 k-points, 2 steps) and 11 s (36 k-points, 10 steps) on 16 vCPUs (AMD EPYC).", "r²SCAN+rVV10 single point with band energies (10 atoms, 36 k-points, bands at 101 k-points): 5 s on 16 vCPUs (AMD EPYC).", "r²SCAN+rVV10 single point with band energies, 2 runs (10 atoms, 36 k-points): 9 s (bands at 15 k-points) and 10 s (bands at 28 k-points) on 4 vCPUs (AMD EPYC).", "Together these used 9.7 vCPU-minutes."]}}